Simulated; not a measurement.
{"formula": "SrVO3", "space_group": "P4/mbm", "property": "band gap", "method": {"name": "HSE06, without phonons or spin–orbit coupling", "program": "dft", "known_error": "In our tests on seven magnetic oxides of Ti or V, HSE06's gap was 0.9 to 2.2 eV wider than the measured one."}, "notes": ["Whether the gap is direct is judged in the zone of the magnetic cell, which is twice as large as the crystal's primitive cell and folds its bands.", "HSE06 can hold up moments and open a false gap in a compound that is really a metal, as many with one d electron or a mixed valence are.", "The remaining notes are on the crystal's structure and ground state.", "r²SCAN+U can choose the wrong magnetic order, or give one to a crystal that really has none.", "A U can give moments to a compound with one d electron that really has none, as it does the metal SrVO₃, and VO₂, whose ions really pair."], "values": {"band_gap_eV": 1.51, "gap_type": "direct", "least_direct_gap_eV": 1.51, "sizes_of_the_largest_moments_within_atomic_spheres_μB": {"V": 0.75}}, "structure": {"cell": {"a": 5.406, "c": 3.936}, "sites": [["Sr", "2a", 0, 0, 0], ["V", "2c", 0, 0.5, 0.5], ["O", "2d", 0, 0.5, 0], ["O", "4h", 0.2407, 0.7407, 0.5]], "relaxed_in": "r²SCAN+U (U = 1 eV on V)", "starting_structure": "a calculated one from the Open Quantum Materials Database"}, "ground_state": {"method": "r²SCAN+U", "program": "dft", "energy_above_hull_meV_per_atom": 0, "band_gap_eV": 0.17, "magnetic_order": "antiferromagnetic"}, "notes_on_the_results": {"notes": ["The remaining notes are on the crystal's structure and ground state.", "The crystal's relaxation began in space group Pnma with 20 atoms in the primitive cell, and ended within 0.03 Å of the higher symmetry of space group P4/mbm."]}, "run_times": {"this_property": ["HSE06 single point with band energies, 2 runs (20 atoms, 32 k-points, spin-polarised): 35 s (bands at 3 k-points) and 36 s (bands at 2 k-points) on 16 vCPUs (AMD EPYC)."]}}